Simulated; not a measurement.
{"material": "NiSb with Ag on 5 of 10 Ni sites and Bi on 5 of 10 Sb sites", "family": "alloyed compounds of solder joints and wire bonds", "design": {"compound": "NiSb", "pad_additive": "Ag", "pad_percent": 50, "solder_additive": "Bi", "solder_percent": 50}, "formula": "NiAgSbBi", "started_from": "a measured structure of the plain compound (Acta Chemica Scandinavica 23, 2621, 1969; Crystallography Open Database 1538728)", "space_group_of_that_start": "P6_3/mmc", "method": "r²SCAN, at 0 K, with the cell and atoms relaxed and without spin–orbit coupling", "check_against_measurements": {"summary": "For plain compounds the change of volume passed its check against diffraction, where differences between two missed by 1.6 percentage points (root mean square, 106 crystals), or 2.1 for those of Fe and Co (19). So did an additive's effect on it in alloys without Fe or Co, missing by 0.8 in 10 series. The heat was compared with calorimetry on 52 crystals, and on 11 additions, whose effects it missed by 3.7 kJ for each mole of atoms, against a bar of 2.5, and the energy above rivals is unchecked.", "properties": {"change of volume": {"bar": "missed, with an error in an additive's effect of 1.01 percentage points in alloys with Fe or Co, the only ones that missed, against a bar of 1 and 1.7 for predicting no change", "least_change_taken_as_resolved": "2.2 percentage points"}, "heat of reaction": {"bar": "missed, with an error in a change of 11 kJ for each mole of atoms, against a bar of 8 and 27 for predicting no change", "least_change_taken_as_resolved": "11.1 kJ/mol of atoms"}}}, "warnings": "The compound is in the lowest of the ordered structures that were tried, which isn't always the one that is known, and it may form only when hot or under pressure. Most measured compounds of Cu, Ni, Fe and Co give out more heat than is calculated, so a positive heat needn't mean that one doesn't form. The rivals are the elements and a list of binary compounds, calculated in the same way, with no solid solutions or ternary compounds. Phonons aren't tested.", "volume_change_on_forming_from_the_solid_elements_percent": -10.5, "heat_of_formation_kJ_per_mole_of_atoms": -3.18, "energy_above_its_rivals_kJ_per_mole_of_atoms": 9.12, "rivals_lowest_mixture_by_shares_of_the_atoms": {"Ag": 0.25, "Bi": 0.25, "NiSb": 0.5}, "largest_move_of_an_atom_on_relaxing_angstrom": 0.39, "largest_strain_of_the_cells_shape_percent": 1.2, "passes_the_test_of_stability": false, "test_of_stability": "On relaxing, no atom moves by over 0.6 Å and the cell's shape strains by at most 12%. The crystal also lies at most 5 kJ for each mole of atoms above its rivals, or, if the compound without additives already lies above its own rivals, at most 5 kJ more than that.", "volume_cubic_angstrom_per_atom": 21.54, "density_g_per_cm3": 9.585, "structure_before_relaxing": {"cell_angstrom": [[6.9798, 0.0, 0.0], [-0.0, 7.3525, 0.0], [-0.5256, -3.6763, 8.4242]], "symbols": ["Ag", "Ni", "Bi", "Bi", "Ag", "Ni", "Sb", "Bi", "Ag", "Ni", "Sb", "Sb", "Ag", "Ni", "Bi", "Sb", "Ag", "Ni", "Sb", "Bi"], "fractional_positions": [[0.8, 0.4, 0.8], [0.5, 0.5, 0.0], [0.45, 0.18333, 0.7], [0.15, 0.61667, 0.9], [0.6, 0.8, 0.6], [0.3, 0.9, 0.8], [0.25, 0.58333, 0.5], [0.95, 0.01667, 0.7], [0.0, 0.0, 0.0], [0.7, 0.1, 0.2], [0.65, 0.78333, 0.9], [0.35, 0.21667, 0.1], [0.4, 0.2, 0.4], [0.1, 0.3, 0.6], [0.05, 0.98333, 0.3], [0.75, 0.41667, 0.5], [0.2, 0.6, 0.2], [0.9, 0.7, 0.4], [0.85, 0.38333, 0.1], [0.55, 0.81667, 0.3]]}, "structure_after_relaxing": {"cell_angstrom": [[7.0098, -0.0058, -0.0634], [-0.0062, 7.3021, 0.0023], [-0.6012, -3.6481, 8.4205]], "symbols": ["Ag", "Ni", "Bi", "Bi", "Ag", "Ni", "Sb", "Bi", "Ag", "Ni", "Sb", "Sb", "Ag", "Ni", "Bi", "Sb", "Ag", "Ni", "Sb", "Bi"], "fractional_positions": [[0.7941, 0.41458, 0.79694], [0.50726, 0.49876, 0.00293], [0.42338, 0.18812, 0.70884], [0.17763, 0.60865, 0.89018], [0.60015, 0.77064, 0.60404], [0.30612, 0.89876, 0.80375], [0.21197, 0.60252, 0.53161], [0.97272, 0.01076, 0.68033], [0.00044, 0.01535, 0.00212], [0.69826, 0.10662, 0.1938], [0.61698, 0.79646, 0.92833], [0.38857, 0.20212, 0.06897], [0.39779, 0.22895, 0.39197], [0.09634, 0.30789, 0.59534], [0.02708, 0.98414, 0.31451], [0.78562, 0.3959, 0.47086], [0.20376, 0.57254, 0.20746], [0.90006, 0.68503, 0.39893], [0.81702, 0.39782, 0.11997], [0.57477, 0.81439, 0.28914]]}, "additives_sites": "One ordered arrangement, the lowest that the learned potential PET-MAD found on relaxing candidates. It also gave the starting volume.", "run_times": ["search of arrangements with the learned potential PET-MAD (20 atoms): 118 s on 16 vCPUs (AMD EPYC).", "r²SCAN relaxation of the cell, 2 runs (20 atoms): 359 to 695 s each on 16 vCPUs (AMD EPYC).", "r²SCAN bands in the DFT code (20 atoms): 158 s on 16 vCPUs (AMD EPYC)."]}